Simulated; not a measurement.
{"formula": "InPO4·2H2O", "space_group": "P2_1/c", "property": "elastic stiffness", "method": {"name": "r²SCAN, from the stresses under strains of about 1% with the atoms relaxed, at 0 K", "program": "dft", "known_error": "In our tests of r²SCAN on semiconductors and insulators without moments, the bulk modulus was typically 6% from the measured one (167 crystals), and the shear modulus 4%, mostly too high (57)."}, "notes": ["The constants are the independent ones, in Voigt's notation, with x along a and y in the plane of a and b.", "The first three moduli are a polycrystal's, as Hill's means of Reuss's and Voigt's bounds, and they give the sound speeds and the Debye temperature. The hydrostatic bulk modulus is a single crystal's, in the limit of zero pressure. The minimum conductivity is Cahill's estimate of what vibrations alone would carry in the same solid fully disordered, at high temperature, and isn't the crystal's.", "An elastically stable crystal can still have unstable vibrations.", "The remaining notes are on the crystal's structure and ground state.", "The gap in r²SCAN is typically 20 to 30% too narrow, by our tests."], "structure": {"cell": {"a": 5.385, "b": 10.392, "c": 10.083, "beta": 118.81}, "sites": [["In", "4e", 0.123, 0.1714, 0.2112], ["H", "4e", 0.0869, 0.0393, 0.7418], ["H", "4e", 0.3752, 0.1547, 0.5289], ["H", "4e", 0.3588, 0.5466, 0.289], ["H", "4e", 0.4035, 0.6857, 0.0257], ["P", "4e", 0.2675, 0.6431, 0.6742], ["O", "4e", 0.06, 0.6666, 0.7363], ["O", "4e", 0.161, 0.7091, 0.5192], ["O", "4e", 0.1506, 0.5501, 0.2401], ["O", "4e", 0.2962, 0.0034, 0.1601], ["O", "4e", 0.42, 0.1378, 0.4471], ["O", "4e", 0.4413, 0.2012, 0.7147]], "relaxed_in": "r²SCAN", "starting_structure": "a calculated one from the Materials Project"}, "values": {"bulk_modulus_GPa": 56.9, "shear_modulus_GPa": 29.5, "young_modulus_GPa": 75.5, "poisson_ratio": 0.28, "elastically_stable": true, "elastic_constants_GPa": {"C11": 105, "C12": 49.4, "C13": 25.5, "C22": 102, "C23": 29.1, "C33": 119, "C44": 19.0, "C55": 21.9, "C66": 44.7, "C15": 13.2, "C25": 8.4, "C35": 8.6, "C46": 0.7}, "density_g_per_cm3": 3.3, "hydrostatic_bulk_modulus_GPa": 54.5, "bulk_modulus_bounds_GPa": [54.5, 59.2], "shear_modulus_bounds_GPa": [27.1, 31.9], "universal_anisotropy_index": 0.96, "bulk_over_shear_modulus": 1.93, "young_moduli_along_x_y_z_GPa": [76.1, 75.6, 108], "linear_compressibilities_along_x_y_z_per_TPa": [6.45, 5.61, 6.27], "longitudinal_sound_speed_km_per_s": 5.4, "transverse_sound_speed_km_per_s": 2.99, "mean_sound_speed_km_per_s": 3.33, "debye_temperature_K": 456, "minimum_lattice_thermal_conductivity_W_per_m_K": 1.3}, "measured": ["Measured: density 3.3 g/cm³ (β, monoclinic, calculated from X-ray cell).", "Measured: density 3.294 g/cm³ (β, monoclinic, calculated from X-ray cell)."], "ground_state": {"method": "r²SCAN", "program": "dft", "energy_above_hull_meV_per_atom": 0, "magnetic_order": "none"}, "run_times": {"this_property": ["r²SCAN relaxation in a fixed cell for the elastic constants, 9 runs (48 atoms, 54 k-points): from 15 s (2 steps) to 1.9 min (6 steps) on 16 vCPUs (Intel Xeon), summing to 8.7 min."]}}